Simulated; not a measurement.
{"formula": "C15H17CuN5O", "space_group": "P2_1", "property": "band gap", "method": {"name": "HSE06, without phonons or spin–orbit coupling", "program": "dft", "known_error": "In our tests on nine magnetic oxides of copper, HSE06's gap was always wider than the measured one, by 1.4 eV on average."}, "notes": ["The least direct gap is taken within one spin.", "Excitations within a partly filled d shell can absorb light far below this gap.", "Coordinates of k are in the reciprocal axes of the conventional cell.", "The remaining notes are on the crystal's structure and ground state.", "r²SCAN makes azides too stable beside N₂. So an azide can seem stable though the real one would release energy by giving off N₂.", "r²SCAN binds monovalent Cu in oxides too weakly against divalent Cu and the metal, by about 0.1 eV for each Cu atom in our test against measurement. So it makes Cu₂O unstable against CuO and Cu, though the real one is stable.", "r²SCAN+rVV10 can choose the wrong magnetic order, or give one to a crystal that really has none."], "caution": "The crystal's structure or ground state is in some doubt; see the notes after the results.", "values": {"band_gap_eV": 2.83, "gap_type": "between opposite spins", "valence_top_at": "zone-boundary point k = (0.5, 0.5, −0.5)", "conduction_bottom_at": "zone-boundary point k = (0.5, 0, 0)", "least_direct_gap_eV": 2.87, "least_direct_gap_at": "zone-boundary point k = (0.5, 0, 0)", "sizes_of_the_largest_moments_within_atomic_spheres_μB": {"Cu": 0.67}}, "structure": {"cell": {"a": 7.95, "b": 6.79, "c": 13.326, "beta": 104.56}, "sites": [["Cu", "2a", 0.0817, -0.0028, 0.3428], ["C", "2a", 0.0472, 0.3439, 0.2204], ["C", "2a", 0.1515, 0.3981, 0.3286], ["C", "2a", 0.148, 0.9731, 0.0404], ["C", "2a", 0.2004, 0.6342, 0.8226], ["C", "2a", 0.2344, 0.299, 0.7555], ["C", "2a", 0.2238, 0.8149, 0.0991], ["C", "2a", 0.2543, 0.127, 0.0221], ["C", "2a", 0.3053, 0.4659, 0.8167], ["C", "2a", 0.3164, 0.2604, 0.4906], ["C", "2a", 0.3464, 0.1351, 0.7516], ["C", "2a", 0.4005, 0.1832, 0.3342], ["C", "2a", 0.4046, 0.8073, 0.1423], ["C", "2a", 0.4311, 0.1258, 0.066], ["C", "2a", 0.4874, 0.4686, 0.8703], ["C", "2a", 0.4814, 0.6407, 0.2004], ["O", "2a", 0.0752, 0.2815, 0.7032], ["N", "2a", 0.0406, 0.6588, 0.7715], ["N", "2a", 0.1124, 0.6345, 0.5584], ["N", "2a", 0.1673, 0.7345, 0.5036], ["N", "2a", 0.2315, 0.8332, 0.4494], ["N", "2a", 0.2527, 0.2258, 0.3786], ["H", "2a", 0.0451, 0.9616, 0.8108], ["H", "2a", 0.0086, 0.9793, 0.009], ["H", "2a", 0.0624, 0.4379, 0.3755], ["H", "2a", 0.1317, 0.3231, 0.1676], ["H", "2a", 0.1449, 0.6937, 0.1147], ["H", "2a", 0.2068, 0.2768, 0.5251], ["H", "2a", 0.198, 0.2498, 0.9729], ["H", "2a", 0.2606, 0.7554, 0.8726], ["H", "2a", 0.2368, 0.5247, 0.328], ["H", "2a", 0.2877, 0.0091, 0.7057], ["H", "2a", 0.3564, 0.1699, 0.2503], ["H", "2a", 0.3962, 0.1363, 0.5257], ["H", "2a", 0.3956, 0.3943, 0.5037], ["H", "2a", 0.3985, 0.5162, 0.2057], ["H", "2a", 0.4595, 0.044, 0.3653], ["H", "2a", 0.4986, 0.3, 0.3545], ["H", "2a", 0.4942, 0.7501, 0.9496]], "relaxed_in": "r²SCAN+rVV10", "starting_structure": "a measured one from the Crystallography Open Database"}, "ground_state": {"method": "r²SCAN+rVV10", "program": "dft", "energy_above_hull_meV_per_atom": 235, "band_gap_eV": 1.38, "magnetic_order": "ferromagnetic", "kind_of_order_is_decided_in_this_method": false}, "notes_on_the_results": {"notes": ["The valence top is in the majority spin, and the conduction bottom in the other.", "The remaining notes are on the crystal's structure and ground state.", "Its volume ends 7% smaller than in the measured structure from which it began. The calculation leaves out thermal and zero-point expansion.", "The magnetic order is undecided, since the lowest states are too close to rank with confidence."]}, "run_times": {"this_property": ["HSE06 single point with band energies (78 atoms, 12 k-points, bands at 7 k-points, spin-polarised): 1.8 min on 32 vCPUs (AMD EPYC)."]}}